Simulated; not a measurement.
{"formula": "Na3BiPu2S6", "space_group": "C2/m", "property": "relaxed structure and formation energy", "method": {"name": "r²SCAN", "program": "dft", "known_error": "On compounds of Pa to Cm in our tests, with or without rVV10, it missed over 50 measured formation enthalpies by 0.07 to 0.08 eV per atom and 147 volumes by 2.2% on average."}, "notes": ["A learned potential took the relaxation's first steps, and DFT finished it. No distortion of lower symmetry was looked for, except any that an order of spins or orbitals brings, so the crystal may be unstable against one.", "The values with spin–orbit coupling rest on a further run, with no atom moved and the spins started along c. All the others leave it out. With Pa to Cm we haven't tested the coupling's effect on the formation energy against measurement, and it can differ much between functionals and between programs.", "The hull is built from a list of measured and predicted phases of these elements, in the same method. Most of those were relaxed by a learned potential and then loosely by DFT, which in a few left the potential's cell as it was.", "In our tests the cohesive energies of Th to Cm missed by up to 1 eV per atom.", "Without spin–orbit coupling, which lowers free atoms of Tl, Pb, Bi and Po, the cohesive energy is too high.", "The density takes Pu's mass number as 244.", "A label such as Na1 counts that element's sites, in the structure's order.", "Our list of phases has no other structure of this formula, so none was compared.", "A partly filled 5f shell has several states in r²SCAN, and a calculation can end in one that is up to 0.1 eV per atom above the lowest, with another gap and another ranking of the magnetic orders.", "The moments on plutonium are the spins alone, without the orbital moment, which opposes the spin and is usually as large or larger. The real moments on plutonium, and their order, may be quite different, or they may vanish. With five 5f electrons plutonium's real moment is about 1 μB at most, and with six it is zero, so a larger spin here doesn't mean a larger real moment.", "Plutonium has no stable isotope, so this crystal is radioactive.", "Its gap is called direct or indirect in the zone of the magnetic cell, which is 4 times as large as the crystal's primitive cell and folds its bands. r²SCAN puts the filled 5f levels of plutonium too high and the empty ones too low, so the real gap may be much wider than r²SCAN's.", "With spin–orbit coupling a gap in r²SCAN is usually too narrow, so it needn't be nearer the real one than the gap without.", "r²SCAN can choose the wrong magnetic order, or give one to a crystal that really has none."], "caution": "Some of these results are doubtful; see the notes after them.", "structure": {"cell": {"a": 7.075, "b": 12.252, "c": 7.029, "beta": 109.6}, "sites": [["Na", "2a", 0, 0, 0], ["Na", "4g", 0, 0.3364, 0], ["Bi", "2d", 0, 0.5, 0.5], ["Pu", "4h", 0, 0.167, 0.5], ["S", "4i", 0.2421, 0, 0.7332], ["S", "8j", 0.2455, 0.3322, 0.7337]], "relaxed_in": "r²SCAN", "before_relaxation": {"source": "a calculated one from the Alexandria database", "space_group": "C2/m", "cell": {"a": 7.026, "b": 12.168, "c": 7.076, "beta": 109.33}, "sites": [["Na", "2a", 0, 0, 0], ["Na", "4g", 0, 0.3368, 0], ["Bi", "2d", 0, 0.5, 0.5], ["Pu", "4h", 0, 0.1669, 0.5], ["S", "4i", 0.2355, 0, 0.7305], ["S", "8j", 0.2474, 0.3293, 0.73]]}}, "values": {"formation_energy_eV_per_atom": -1.589, "energy_above_hull_meV_per_atom": 0, "cohesive_energy_eV_per_atom": 4.07, "band_gap_eV": 0.85, "gap_is_direct": true, "least_direct_gap_eV": 0.85, "density_g_per_cm3": 5.55, "volume_Å3_per_atom": 23.92, "magnetic_order": "antiferromagnetic", "kind_of_order_is_decided_in_this_method": true, "net_moment_μB_per_formula_unit": 0.0, "formation_energy_with_spin_orbit_eV_per_atom": -1.544, "band_gap_with_spin_orbit_eV": 0.66, "dimensions_of_bonding": 3, "is_polar": false, "nearest_neighbours_Å": {"Pu–S": 2.81, "Bi–S": 2.83, "Na–S": 2.93}, "neighbours": {"Na1": "6 S (2 at 2.93 and 4 at 2.95 Å) [NaS₆ octahedron]", "Na2": "6 S (2 at 2.93, 2 at 2.95 and 2 at 2.96 Å) [NaS₆ octahedron, angles 87 to 94°]", "Bi": "6 S at 2.83 Å [BiS₆ octahedron, angles 87 to 93°]", "Pu": "6 S at 2.81 Å [PuS₆ octahedron]", "S1": "2 Pu at 2.81 Å, 1 Bi at 2.83 Å and 3 Na at 2.93 Å", "S2": "2 Pu at 2.81 Å, 1 Bi at 2.83 Å and 3 Na (2 at 2.95 and 1 at 2.96 Å)"}, "lowest_mixture_of_other_formulas": [{"formula": "NaPuS2", "space_group": "R-3m", "share_of_atoms": 0.667, "formation_energy_eV_per_atom": -1.938, "structure_is_by_analogy": true}, {"formula": "NaBiS2", "space_group": "R-3m", "share_of_atoms": 0.333, "formation_energy_eV_per_atom": -0.878, "structure_is_from": "the Materials Project"}], "energy_above_that_mixture_meV_per_atom": -4}, "notes_on_the_results": {"notes": ["Through its 6 S, each Na shares edges with 6 Na, 2 Bi and 4 Pu, and corners with 2 Bi and 4 Pu. Through its 6 S, Bi shares edges with 6 Na and 6 Pu, and corners with 6 Na. Through its 6 S, Pu shares edges with 6 Na, 3 Bi and 3 Pu, and corners with 6 Na.", "The formation energy is relative to bcc Na, rhombohedral Bi, distorted δ-Pu (not its usual form, antiferromagnetic in r²SCAN, unlike the real metal) and orthorhombic S₈.", "In its magnetic order, a distortion shifts atoms by up to 0.02 Å, which is averaged out in the structure that is given.", "Spin–orbit coupling changes the gap by at most a third, and on average narrows the direct gaps by under a third of the least one, so the bands are taken not to be inverted by it. Its band edges weren't searched for again with spin–orbit coupling, so its gap with that may be too wide."]}, "run_times": {"relaxation_and_ground_state": ["The learned potential PET-OMat, first guess at the structure, which DFT may not use (12 atoms): 12 s on 4 vCPUs (Intel Xeon).", "r²SCAN single point, 3 runs (12 atoms, spin-polarised): from 79 s to 95 s (both of those: 4×4×4 k-mesh, light settings) on 4 vCPUs (Intel Xeon), summing to 4.4 min.", "r²SCAN single point, 15 runs (spin-polarised): from 15 s (24 atoms, 32 k-points, light settings) to 9.3 min (48 atoms, 16 k-points, light settings) on 16 vCPUs, summing to 27 min.", "r²SCAN single point (48 atoms, 48 k-points, spin-polarised): 8.1 min on 32 vCPUs (AMD EPYC).", "r²SCAN relaxation, 3 runs (spin-polarised): from 72 s (12 atoms, 80 k-points, 6 steps) to 12 min (48 atoms, 18 k-points, 5 steps) on 16 vCPUs, summing to 15 min.", "r²SCAN single point with band energies, 2 runs (48 atoms, 48 k-points, spin-polarised): 10 min (bands at 107 k-points) and 16 min (bands at 71 k-points) on 32 vCPUs.", "r²SCAN single point with band energies (48 atoms, 12 k-points, bands at 13 k-points, spin-polarised): 8.2 min on 16 vCPUs (Intel Xeon).", "r²SCAN+SOC single point with band energies (48 atoms, 12 k-points, bands at 13 k-points): 1.7 h on 16 vCPUs (Intel Xeon).", "Together these used 59 vCPU-hours."]}}